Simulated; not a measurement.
{"formula": "RbLuSe2", "space_group": "P6_3/mmc", "property": "band gap", "method": {"name": "HSE06, without phonons or spin–orbit coupling, but for the values that name the coupling", "program": "dft", "known_error": "In our tests on 150 semiconductors to which it gave 1 to 4 eV, HSE06 missed the measured gap by 0.3 eV on average, and was up to about 1 eV too narrow in ionic ones."}, "notes": ["The change that spin–orbit coupling makes to the gap is from HSE06 made self-consistent with it.", "In our tests on 16 gaps under 4 eV, HSE06 with the coupling was 0.2 eV narrower than measured on average, and it can be 1 eV narrower in an ionic crystal."], "structure": {"cell": {"a": 4.109, "c": 15.779}, "sites": [["Rb", "2c", "1/3", "2/3", 0.25], ["Lu", "2a", 0, 0, 0], ["Se", "4f", "1/3", "2/3", 0.5971]], "relaxed_in": "r²SCAN+rVV10", "starting_structure": "a calculated one from the Alexandria database"}, "values": {"band_gap_eV": 2.81, "gap_type": "indirect", "valence_top_at": "Γ", "conduction_bottom_at": "M", "least_direct_gap_eV": 3.62, "least_direct_gap_at": "Γ", "band_gap_with_spin_orbit_eV": 2.64, "least_direct_gap_with_spin_orbit_eV": 3.45}, "ground_state": {"method": "r²SCAN+rVV10", "program": "dft", "energy_above_hull_meV_per_atom": 0, "band_gap_eV": 2.3, "magnetic_order": "none"}, "run_times": {"this_property": ["HSE06 single point with band energies (8 atoms, 72 k-points, bands at 1 k-point): 10 s on 16 vCPUs (AMD EPYC).", "r²SCAN+SOC single point with band energies (8 atoms, 50 k-points, with a search for the band edges over many further k-points): 11 s on 16 vCPUs (Intel Xeon).", "HSE06+SOC single point (8 atoms, 72 k-points): 3.2 min on 16 vCPUs (Intel Xeon).", "r²SCAN single point, 2 runs (8 atoms): 8 s (72 k-points) and 12 s (243 k-points) on 4 vCPUs (Intel Xeon).", "r²SCAN single point with band energies, 2 runs (8 atoms, 72 k-points): 8 s (bands at 18 k-points) and 11 s (bands at 47 k-points) on 4 vCPUs (Intel Xeon).", "Together these used 60 vCPU-minutes."]}}